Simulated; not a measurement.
{"step": "H in the O vacancy → the vacancy + H on a nearby anion, in a cell of charge +1", "site": "a vacancy of O", "place": "2.4 Å into the amorphous InGaZnO₄ from interface 1, amorphous InGaZnO₄ under amorphous Al₂O₃", "stack": "amorphous Al₂O₃ on amorphous InGaZnO₄", "series": ["the reactions of one O vacancy (at O74, a vacancy of O) in a stack of amorphous Al₂O₃ on amorphous InGaZnO₄, by the reagent", "the step H in the O vacancy → the vacancy + H on a nearby anion, in a cell of charge +1, at the O vacancy of amorphous InGaZnO₄ in a stack of amorphous Al₂O₃ on amorphous InGaZnO₄, by its depth at interface 1, amorphous InGaZnO₄ under amorphous Al₂O₃", "H in the O vacancy → the vacancy + H on a nearby anion, in a cell of charge +1, at the vacancy that O74 leaves in a stack of amorphous Al₂O₃ on amorphous InGa₃Zn₂O₈, and in stacks made from the same glass, by the channel's share of In among In and Ga"], "model": "The clean cell has 270 atoms and is 11.0 × 11.0 Å in the plane. It repeats 14 Å of amorphous InGaZnO₄ and 11 Å of amorphous Al₂O₃, with no vacuum. The periodic stack has 14 Å of amorphous InGaZnO₄ and 11 Å of amorphous Al₂O₃, with two abrupt interfaces and no hydrogen. Both glasses were melted and quenched together, with walls to keep their cations from mixing, on the learned potential NEP89, and then annealed on the learned potential PET-MAD, while a restraint kept the layers from polarising along the normal. This one was chosen from 8 that r²SCAN relaxed, by their energies, gaps, built-in fields and odd coordinations. r²SCAN aged it by keeping whichever of 630 local disturbances lowered it, and relaxed its atoms and its period at a fixed area. The disorder of so small a cell leaves a built-in field of about 0.4 V/nm in the amorphous InGaZnO₄, in r²SCAN. It is one model of many possible local structures.", "method": "Plane-wave PAW DFT in our DFT code, with waves that fade out about a cutoff of 510 eV and end at 561, the one k-point (¼, ¼, ¼) and 0.01 eV of Gaussian smearing. A model of springs sketched routes for this step, with its possible partners and the sides from which they meet. A learned potential followed those, and proposed 4 routes. The meta-GGA r²SCAN took a single point at each one's top, and relaxed the ends of each, with all atoms free in a fixed lattice. It ran a climbing-image nudged elastic band of five inner images on 2 of them, and the one with about the lowest top is given, with a preference for the named bonds and for low ends. The screened hybrid HSE06 then relaxed that route's ends and band again. The values in the double range-separated hybrid HISS are single points on HSE06's structures. A charge's periodic images are removed by this study's own solution of Komsa and Pasquarello's model for layered dielectrics. A band edge is the bulk's in the same functional, lined up by the potential in its layer. Every functional's start, top and end were solved with a search for lower electronic states. This is one step at one site of one model, and another mechanism can be lower. The energies have no vibrations, tunnelling or temperature.", "known_errors": "Against 10 measured activation energies of H₂'s reaction with dangling bonds and of the H's loss, with zero-point terms, HSE06 was 0.35 eV off on average (16% of their size). That missed our marks, but beat predicting no change between like cases. The others' mean misses were: HISS 0.36 eV (17%), r²SCAN 0.39 eV (18%). At the Si and Ge of a channel, its barriers counted from H₂ in the gas were on average 0.33 eV too low (21%), and its energies to free an H atom 0.48 eV too high (18%). Some of the measured barriers count from H₂ dissolved in the oxide, which could move that first error by 0.1 eV (6%) either way. Those are all in Si, SiGe, SiC or SiO₂, and no other material's, passivant's or step's energy was checked. In 162 cases drawn at random, a wider search from another seed found a top over 0.1 eV lower in r²SCAN for 11, by up to 1.05 eV (65% of its barrier). In 124 cases, VASP's r²SCAN barrier on the same structures differed by 0.01 eV on average (0.9%).", "notes": ["In r²SCAN another route's start, with the reactants placed otherwise, lies 0.34 eV under this one's, so the barrier from there is that much higher.", "In r²SCAN another route's end, with the products placed otherwise, lies 0.21 eV under this one's, so the barrier from there is that much higher."], "conventions": "The reaction energy is the end's less the start's. Each is this route's own local minimum, with the reactants or the products side by side, and their lowest form can lie well under it. Atoms keep their numbers in the clean stack, but for added ones and the site's own H, which follow those, and z runs across the layers. Each near atom is given in one periodic image, so a bond may cross the cell's edge. An IAO charge is an atom's charge in our DFT code's intrinsic atomic orbitals. This thin cell's gap is wider than the bulk's, so it can hold a carrier on atoms that it would leave in a thick layer.", "bonds_in_HSE06": {"broken": ["Ga12–H271", "Ga14–O138", "Zn44–O83", "Zn44–H271"], "formed": ["Ga14–O115", "O138–H271"]}, "barrier_eV": {"HSE06": 1.33, "HISS": 1.53, "r²SCAN": 1.2}, "reverse_barrier_eV": {"HSE06": 1.17, "HISS": 1.38, "r²SCAN": 0.94}, "reaction_energy_eV": {"HSE06": 0.16, "HISS": 0.15, "r²SCAN": 0.26}, "agreement_of_the_functionals": {"spread_of_the_barrier": "0.33 eV, or 25% of HSE06's barrier", "all_give_the_reaction_energy_one_sign": true}, "paths": {"HSE06": {"distance_along_it_angstrom": [0.0, 0.8, 1.63, 2.26, 3.02, 3.61, 4.24], "uncorrected_energy_eV": [0.0, 0.3, 1.32, 0.52, 0.36, 0.28, 0.17], "lengths_angstrom": {"Ga3–H271": [2.86, 2.57, 2.35, 2.32, 2.47, 2.47, 2.48], "Ga12–H271": [1.72, 1.89, 2.36, 2.8, 3.38, 3.56, 3.68], "Ga14–O115": [3.21, 3.25, 3.21, 3.07, 2.91, 2.44, 2.09], "Ga14–O138": [1.96, 1.94, 1.97, 2.04, 2.15, 2.74, 3.15], "Zn44–O83": [2.1, 2.34, 2.49, 2.59, 2.73, 2.77, 2.75], "Zn44–H271": [1.77, 1.62, 1.77, 2.17, 2.44, 2.56, 2.66], "O138–H271": [3.02, 2.41, 1.43, 0.99, 0.97, 0.97, 0.96]}}, "r²SCAN": {"distance_along_it_angstrom": [0.0, 0.84, 1.66, 2.19, 2.87, 3.41, 4.01], "uncorrected_energy_eV": [0.0, 0.31, 1.19, 0.56, 0.38, 0.36, 0.27], "lengths_angstrom": {"Ga3–H271": [2.87, 2.59, 2.39, 2.32, 2.46, 2.47, 2.48], "Ga12–H271": [1.72, 1.91, 2.46, 2.79, 3.29, 3.49, 3.6], "Ga14–O115": [3.2, 3.23, 3.2, 3.09, 2.93, 2.5, 2.11], "Ga14–O138": [1.95, 1.95, 2.0, 2.07, 2.15, 2.63, 3.06], "Zn44–O83": [2.09, 2.36, 2.52, 2.58, 2.71, 2.75, 2.73], "Zn44–H271": [1.75, 1.59, 1.73, 2.13, 2.39, 2.53, 2.62], "O138–H271": [3.0, 2.39, 1.45, 1.0, 0.98, 0.97, 0.97]}}}, "hydrogen's_vibrations_in_r²SCAN": {"moving_atoms_with_all_others_held": ["H271"], "harmonic_modes_per_cm": {"start": [637, 1218, 1338], "top": ["1020i", 872, 1109], "end": [543, 837, 3571]}, "zero_point_energy_to_add_eV": {"barrier": {"H": -0.075, "D": -0.053}, "reverse_barrier": {"H": -0.184, "D": -0.13}, "reaction_energy": {"H": 0.109, "D": 0.077}}}, "rates": {"about": "Estimates as (kT/h) exp(−barrier/kT), with any zero-point term above, and with no entropy or tunnelling. They are for atoms that already lie as at that end, so the supply of a reactant isn't in them. A barrier under 0.15 eV has none, nor has a path with no top between its ends, or an end that is held or that lies over a dip. The isotope ratio is from the harmonic partition functions of the modes above. An error of 0.1 eV is a factor of 18 at 125 °C, and of 6 at 400 °C.", "forward at 125 °C": {"log10_per_second": {"HSE06": -3.0, "HISS": -5.5, "r²SCAN": -1.3}, "spread_in_decades": 4.2, "rate_over_that_with_D_for_every_moving_H": 2.0}, "forward at 400 °C": {"log10_per_second": {"HSE06": 3.8, "HISS": 2.3, "r²SCAN": 4.7}, "spread_in_decades": 2.4, "rate_over_that_with_D_for_every_moving_H": 1.6}, "reverse at 125 °C": {"log10_per_second": {"HSE06": 0.4, "HISS": -2.2, "r²SCAN": 3.3}, "spread_in_decades": 5.5, "rate_over_that_with_D_for_every_moving_H": 5.3}, "reverse at 400 °C": {"log10_per_second": {"HSE06": 5.8, "HISS": 4.2, "r²SCAN": 7.5}, "spread_in_decades": 3.3, "rate_over_that_with_D_for_every_moving_H": 2.8}}, "electrons_in_HSE06": {"gap of amorphous InGaZnO₄, eV": 2.62, "start": {"iao_charges": {"H271": -0.3, "Ga12": 0.93, "Zn44": 1.52, "Ga3": 1.02, "O138": -0.8}}, "top": {"iao_charges": {"H271": 0.0, "Ga12": 0.78, "Zn44": 1.33, "Ga3": 1.02, "O138": -0.76}, "localised orbitals over the valence edge of amorphous InGaZnO₄": [{"eV": 0.65, "spin": "both", "filling": 1.0, "largest_shares": {"H271": 0.2, "O138": 0.18, "Zn44": 0.14, "O83": 0.1}}]}, "end": {"iao_charges": {"H271": 0.39, "Ga12": 0.54, "Zn44": 1.19, "Ga3": 1.03, "O138": -0.74}, "localised orbitals over the valence edge of amorphous InGaZnO₄": [{"eV": 1.13, "spin": "both", "filling": 1.0, "largest_shares": {"Zn44": 0.28, "Ga12": 0.2, "O83": 0.13, "O268": 0.09}}]}}, "ends_in_HSE06": {"start": [{"atom": "H271", "bonds_angstrom": {"Ga12": 1.72, "Zn44": 1.768}, "bond_angles_degrees": [98.6]}, {"atom": "Ga12", "bonds_angstrom": {"H271": 1.72, "O119": 1.876, "O268": 1.908, "O259": 1.928, "O83": 1.972}}, {"atom": "Zn44", "bonds_angstrom": {"H271": 1.768, "O193": 1.874, "O253": 2.026, "O83": 2.097}, "bond_angles_degrees": [80.4, 82.5, 98.7, 99.9, 126.3, 150.4]}, {"atom": "Ga3", "bonds_angstrom": {"O268": 1.784, "O138": 1.841, "O266": 1.86, "O103": 1.877}, "bond_angles_degrees": [89.4, 93.6, 105.7, 114.0, 121.9, 130.4]}, {"atom": "O138", "bonds_angstrom": {"Ga3": 1.841, "Ga14": 1.955, "In38": 2.276}, "bond_angles_degrees": [100.6, 108.9, 144.5]}], "end": [{"atom": "H271", "bonds_angstrom": {"O138": 0.965}}, {"atom": "Ga12", "bonds_angstrom": {"O83": 1.96, "O259": 1.971, "O268": 1.973, "O119": 1.983, "Zn44": 2.427}}, {"atom": "Zn44", "bonds_angstrom": {"O193": 1.902, "O253": 2.132, "Ga12": 2.427}, "bond_angles_degrees": [95.4, 102.8, 154.3]}, {"atom": "Ga3", "bonds_angstrom": {"O268": 1.767, "O266": 1.851, "O103": 1.871, "O138": 1.875}, "bond_angles_degrees": [89.9, 90.3, 108.7, 120.0, 120.9, 121.5]}, {"atom": "O138", "bonds_angstrom": {"H271": 0.965, "Ga3": 1.875, "In38": 2.184}, "bond_angles_degrees": [103.8, 109.0, 117.9]}]}, "near_atoms_in_HSE06_angstrom": {"start": {"H271": [-1.21, 0.26, -0.18], "O138": [1.47, -1.12, -0.32], "Zn44": [-0.79, 1.85, 0.48], "Ga3": [0.07, -2.3, -0.17], "Ga12": [-2.07, -0.36, 1.17], "O268": [-1.02, -1.96, 1.2], "Ga14": [2.25, -0.83, 1.45], "O104": [1.34, 0.89, -2.47], "O264": [2.06, 0.89, 1.92], "O193": [0.76, 2.83, 0.11], "O259": [-1.2, -0.2, 2.89], "Ga10": [-0.44, 0.76, -3.11], "O132": [-0.15, -1.15, -3.23], "O83": [-2.49, 1.5, 1.65], "In38": [1.94, -1.3, -2.54], "Zn43": [1.76, 2.6, -1.54], "O103": [-1.0, -3.09, -1.49], "O253": [-2.13, 3.0, -0.51], "O81": [-2.32, 0.33, -2.78], "O266": [1.17, -3.8, -0.2], "Zn41": [-2.03, -1.98, -2.67], "Zn53": [-2.67, 2.15, -2.2], "O84": [3.89, -1.58, 1.02], "Zn59": [3.3, -3.15, -0.16], "Ga8": [-3.48, 2.98, 0.8], "Ga6": [0.44, -4.24, -1.98], "Zn47": [0.05, -4.81, 1.25], "O115": [3.87, -1.17, 4.2]}, "top, those over 0.1 Å from the start": {"H271": [0.0, 0.0, 0.0], "O138": [1.11, -0.89, -0.16], "Zn44": [-0.63, 1.63, 0.22], "Ga3": [-0.05, -2.34, -0.13], "O268": [-1.15, -2.0, 1.23], "Ga14": [2.17, -0.78, 1.5], "O83": [-2.62, 1.43, 1.71], "In38": [1.94, -1.32, -2.64], "O84": [3.78, -1.53, 0.93], "Ga8": [-3.43, 2.89, 0.85]}, "end, those over 0.1 Å from the start": {"H271": [1.3, -0.11, -0.61], "O138": [1.45, -1.06, -0.66], "Zn44": [-0.62, 1.57, 0.12], "Ga12": [-1.96, -0.2, 1.11], "Ga14": [2.8, -0.87, 2.18], "O264": [2.13, 0.77, 2.03], "O193": [0.84, 2.78, 0.07], "O83": [-2.81, 1.43, 1.77], "In38": [1.96, -1.39, -2.76], "Zn43": [1.8, 2.68, -1.6], "O266": [1.2, -3.66, -0.21], "Zn53": [-2.64, 2.11, -2.1], "O84": [4.0, -1.63, 1.04], "Ga8": [-3.44, 2.92, 0.88], "O115": [3.73, -1.18, 4.02]}}, "other_routes_in_r²SCAN": ["Its top lies 0.19 eV over the given one's."], "run_times": ["r²SCAN relaxation in our DFT code (270 atoms): 71 s on 16 vCPUs (AMD EPYC).", "r²SCAN single point with a search for lower states in our DFT code, 4 runs (270 atoms): 135 to 161 s each on 16 vCPUs (AMD EPYC, Intel Xeon).", "sketches of the reaction's routes from a model of springs: 3 s on 2 vCPUs (AMD EPYC).", "searches for saddles and their ends with a learned potential, and not DFT (270 atoms): 43 s on one shared H100.", "r²SCAN single point in our DFT code, 4 runs (270 atoms): 42 to 54 s each on 16 vCPUs (AMD EPYC).", "r²SCAN relaxation of a reaction's end in our DFT code, 8 runs (270 atoms): 68 to 202 s each on 16 vCPUs (AMD EPYC, Intel Xeon).", "r²SCAN elastic band in our DFT code, 2 runs (270 atoms): 594 to 926 s each on 16 vCPUs (AMD EPYC, Intel Xeon).", "HSE06 relaxation in our DFT code (270 atoms): 19 s on one H200.", "HSE06 single point with a search for lower states in our DFT code, 2 runs (270 atoms): 35 to 38 s each on one H200.", "HSE06 relaxation of a reaction's end in our DFT code (270 atoms): 15 s on one H200.", "HSE06 relaxation of a reaction's end in our DFT code (270 atoms): 17 s on one H100.", "HSE06 elastic band in our DFT code (270 atoms): 97 s on one H100.", "HSE06 single point with a search for lower states in our DFT code, 2 runs (270 atoms): 39 s each on one H100.", "HISS single point with a search for lower states in our DFT code, 2 runs (270 atoms): 64 to 65 s each on one H200.", "HISS single point with a search for lower states in our DFT code, 2 runs (270 atoms): 58 to 63 s each on one H100.", "r²SCAN displacements of hydrogen in our DFT code, 3 runs (270 atoms): 130 to 152 s each on 16 vCPUs (AMD EPYC)."]}